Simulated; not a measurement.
{"formula": "EuTaO4", "space_group": "P2/c", "property": "phonon spectrum", "method": {"name": "harmonic phonons by finite displacements in r²SCAN", "program": "The DFT code for the forces and phonopy 4.13 for the interpolation, with our own scripts for the force constants and sums", "known_error": "In our tests of r²SCAN on magnetic insulators, mostly with a U, the highest optical frequency at Γ, without any longitudinal shift, was typically 1% from the measured one and at worst 35% (17 crystals), and the entropy, which lacks the spins' part, up to 22% too low (4)."}, "notes": ["The force constants are from frozen waves at 8 distinct wavevectors, on a superlattice that is at least 10 Å across.", "The LO–TO splitting is from Born charges and ε∞ found by perturbation theory with PBEsol+U, on the crystal as relaxed in PBEsol+U, with a U of 8.8 eV on Eu, so the longitudinal modes and the highest frequency are less sure than the rest.", "The optical frequencies at Γ are without the shift of the longitudinal modes.", "The sums over the modes are given whether or not the crystal survives to each temperature, and leave out anharmonicity, thermal expansion and the spins' part.", "An instability between the calculated wavevectors could be missed, as could a weak one to a uniform strain.", "The Debye temperature is that of a Debye spectrum with the same mean frequency, and can lie far from the usual one, which rests on the sound waves.", "The dispersion's lines are in the reciprocal axes of the conventional cell, and run from Γ up to the wave that doubles the primitive cell. A point with * is interpolated, which is least sure for the lowest branches, and can make a real mode imaginary. At ζ = 0 the longitudinal modes have their shift for that direction.", "Wavevectors q are in the reciprocal axes of the conventional cell.", "The values leave out spin–orbit coupling.", "The remaining notes are on the crystal's structure and ground state.", "r²SCAN puts Eu's filled 4f levels too high, which narrows the gap of a compound of divalent Eu or closes it, and its volume can be 5% too small. It also binds trivalent Eu too weakly, by about 0.6 eV for each Eu atom beyond its usual error, in our test against measurement.", "Beside the open 4f shell of trivalent Ce, Eu or Yb, the gap in r²SCAN usually opens at the 4f levels, and was 4 to 8 times too narrow in our tests on five oxides.", "With spin–orbit coupling a gap in r²SCAN is usually too narrow, so it needn't be nearer the real one than the gap without.", "r²SCAN can choose the wrong magnetic order, or give one to a crystal that really has none."], "caution": "The crystal's structure or ground state is in some doubt; see the notes after the results.", "structure": {"cell": {"a": 5.193, "b": 5.51, "c": 5.362, "beta": 96.54}, "sites": [["Eu", "2e", 0, 0.2358, 0.25], ["Ta", "2f", 0.5, 0.6925, 0.25], ["O", "4g", 0.2563, 0.0855, 0.6035], ["O", "4g", 0.2722, 0.4391, 0.9913]], "relaxed_in": "r²SCAN", "starting_structure": "a calculated one from the Materials Project"}, "values": {"has_imaginary_modes": false, "highest_frequency_cm-1": 816, "optical_frequencies_at_gamma_cm-1": [110, 113, 127, 141, 145, 148, 172, 175, 182, 198, 229, 260, 262, 264, 273, 294, 316, 334, 373, 400, 400, 404, 494, 495, 505, 521, 583, 628, 630, 642, 656, 786, 795], "highest_longitudinal_frequency_at_gamma_cm-1": 816, "frequencies_at_zone_boundary_cm-1": {"q = (0, 1/2, 0)": [69, 72, 84, 101, 105, 133, 139, 157, 160, 165, 169, 179, 223, 246, 262, 274, 284, 293, 312, 319, 330, 339, 422, 429, 441, 482, 487, 501, 516, 628, 631, 652, 657, 666, 807, 807], "q = (0, 0, 1/2)": [72, 72, 94, 94, 128, 128, 153, 153, 165, 165, 188, 188, 225, 225, 259, 259, 280, 280, 333, 333, 338, 338, 376, 376, 470, 470, 505, 505, 582, 582, 636, 636, 692, 692, 788, 788], "q = (1/2, 0, 0)": [76, 81, 89, 90, 128, 130, 151, 161, 161, 163, 175, 185, 221, 227, 246, 258, 259, 265, 334, 335, 355, 372, 398, 418, 460, 463, 490, 509, 563, 593, 609, 615, 633, 782, 797, 798], "q = (1/2, 1/2, 0)": [78, 85, 100, 112, 114, 132, 151, 151, 156, 160, 182, 189, 228, 236, 256, 264, 292, 313, 314, 336, 373, 380, 398, 426, 433, 443, 497, 502, 586, 603, 607, 613, 623, 747, 781, 802], "q = (1/2, 1/2, 1/2)": [88, 88, 95, 95, 110, 110, 123, 123, 192, 192, 198, 198, 246, 246, 258, 258, 302, 302, 334, 334, 362, 362, 419, 419, 440, 440, 493, 493, 574, 574, 620, 620, 682, 682, 791, 791], "q = (1/2, 0, 1/2)": [88, 88, 102, 102, 125, 125, 134, 134, 182, 182, 186, 186, 235, 235, 259, 259, 294, 294, 332, 332, 351, 351, 386, 386, 459, 459, 503, 503, 572, 572, 613, 613, 701, 701, 792, 792], "q = (0, 1/2, 1/2)": [98, 98, 103, 103, 134, 134, 141, 141, 168, 168, 182, 182, 240, 240, 271, 271, 300, 300, 313, 313, 353, 353, 422, 422, 438, 438, 488, 488, 554, 554, 634, 634, 691, 691, 802, 802]}, "dispersion_cm-1": {"(ζ, 0, 0)": {"ζ = 0": [0, 0, 0, 110, 113, 127, 141, 145, 148, 175, 182, 182, 229, 233, 260, 263, 264, 273, 316, 334, 358, 373, 400, 404, 404, 494, 495, 521, 534, 583, 630, 642, 656, 782, 786, 795], "ζ = 1/4*": [42, 45, 90, 107, 117, 124, 131, 147, 153, 175, 181, 188, 224, 231, 256, 259, 263, 270, 316, 342, 357, 370, 400, 411, 421, 492, 493, 511, 546, 586, 621, 631, 645, 783, 793, 796], "ζ = 1/2": [76, 81, 89, 90, 128, 130, 151, 161, 161, 163, 175, 185, 221, 227, 246, 258, 259, 265, 334, 335, 355, 372, 398, 418, 460, 463, 490, 509, 563, 593, 609, 615, 633, 782, 797, 798]}, "(0, ζ, 0)": {"ζ = 0": [0, 0, 0, 110, 113, 127, 145, 148, 149, 172, 175, 182, 198, 229, 262, 264, 273, 282, 294, 318, 334, 400, 400, 404, 460, 494, 495, 505, 528, 628, 630, 642, 656, 681, 795, 816], "ζ = 1/4*": [40, 44, 68, 101, 120, 121, 144, 147, 158, 164, 179, 183, 213, 235, 268, 271, 272, 281, 302, 319, 330, 371, 410, 417, 454, 491, 497, 503, 516, 628, 630, 649, 654, 675, 799, 814], "ζ = 1/2": [69, 72, 84, 101, 105, 133, 139, 157, 160, 165, 169, 179, 223, 246, 262, 274, 284, 293, 312, 319, 330, 339, 422, 429, 441, 482, 487, 501, 516, 628, 631, 652, 657, 666, 807, 807]}, "(0, 0, ζ)": {"ζ = 0": [0, 0, 0, 110, 113, 127, 141, 148, 151, 175, 176, 182, 199, 229, 260, 262, 264, 273, 316, 333, 334, 373, 400, 404, 453, 494, 495, 521, 583, 583, 630, 642, 656, 706, 786, 795], "ζ = 1/4*": [43, 47, 86, 110, 113, 123, 137, 141, 164, 177, 181, 188, 209, 234, 246, 265, 269, 297, 302, 335, 342, 357, 387, 392, 460, 488, 499, 510, 582, 584, 632, 640, 669, 704, 786, 793], "ζ = 1/2": [72, 72, 94, 94, 128, 128, 153, 153, 165, 165, 188, 188, 225, 225, 259, 259, 280, 280, 333, 333, 338, 338, 376, 376, 470, 470, 505, 505, 582, 582, 636, 636, 692, 692, 788, 788]}}, "density_of_states": {"bin_width_cm-1": 50, "percent_of_modes": [1, 7, 14, 12, 6, 10, 8, 6, 6, 6, 3, 4, 7, 3, 1, 5, 1]}, "mean_frequency_cm-1": 350, "mean_frequency_by_element_cm-1": {"Eu": 142, "Ta": 182, "O": 444}, "debye_temperature_of_the_mean_frequency_K": 671, "widest_gap_cm-1": 0, "zero_point_energy_meV_per_atom": 65.1, "vibrational_free_energy_meV_per_atom": {"50 K": 65, "100 K": 63, "200 K": 53, "298 K": 36, "600 K": -54, "1000 K": -228}, "vibrational_entropy_J_per_K_mol_atoms": {"50 K": 1.4, "100 K": 5.3, "200 K": 13.6, "298 K": 20.5, "600 K": 35.5, "1000 K": 47.7}, "isochoric_heat_capacity_J_per_K_mol_atoms": {"50 K": 3.3, "100 K": 8.5, "200 K": 15.5, "298 K": 19.2, "600 K": 23.1, "1000 K": 24.3}, "isochoric_specific_heat_at_298_K_J_per_g_K": 0.29, "mean_on_site_force_constant_N_per_m": {"Eu": 215, "Ta": 558, "O": 218}, "rms_displacement_along_one_axis_at_298_K_Å": {"Eu": 0.063, "Ta": 0.057, "O": 0.078}, "rms_displacement_along_one_axis_at_0_K_Å": {"Eu": 0.03, "Ta": 0.027, "O": 0.055}, "rms_displacement_by_axis_at_298_K_Å": {"Eu": {"a": 0.061, "b": 0.065, "c": 0.062}, "Ta": {"a": 0.057, "b": 0.06, "c": 0.053}, "O": {"a": 0.077, "b": 0.078, "c": 0.079}}}, "ground_state": {"method": "r²SCAN", "program": "dft", "energy_above_hull_meV_per_atom": 0, "magnetic_order": "antiferromagnetic", "kind_of_order_is_decided_in_this_method": false}, "notes_on_the_results": {"notes": ["The zone's boundary is listed only where a wave doubles the cell. The softest mode there has 49% of its kinetic energy on Ta and 44% on Eu.", "The spectrum has no gap wider than 6 cm⁻¹.", "The forces are those of its calculated antiferromagnetic order at 0 K.", "The remaining notes are on the crystal's structure and ground state.", "Its Eu has a moment of about 6 μB, which marks it as trivalent, or nearly so. The real trivalent ion has no moment in its ground state, since its orbital moment, which is left out here, cancels its spin. r²SCAN also puts its one empty majority-spin 4f level at or just above the Fermi level, which closes any real gap or makes it far too narrow.", "The magnetic order is undecided, since the lowest states are too close to rank with confidence.", "The gap depends on the order: in r²SCAN and on the same k-points, another state, with a net moment of 6.0 μB per formula unit, has a gap that is 0.19 eV narrower."]}, "run_times": {"this_property": ["r²SCAN single point, 85 runs (spin-polarised): from 25 s (12 atoms, 384 k-points) to 1.9 min (24 atoms, 192 k-points) on 16 vCPUs (AMD EPYC), summing to 1.8 h.", "PBEsol+U single point, 5 runs (12 atoms, spin-polarised): from 13 s (36 k-points, light settings) to 60 s (280 k-points) on 4 vCPUs (AMD EPYC), summing to 2.1 min.", "PBEsol+U search for the lowest filling of the orbitals, 2 runs (12 atoms, 3×3×3 k-mesh, spin-polarised, light settings): 12 to 64 s each on 4 vCPUs (AMD EPYC).", "PBEsol+U relaxation (12 atoms, 60 k-points, spin-polarised, 6 steps): 40 s on 4 vCPUs (AMD EPYC).", "PBEsol+U single point with band energies, 2 runs (12 atoms, 280 k-points, spin-polarised): 19 s (bands at 19 k-points) and 27 s (bands at 147 k-points) on 16 vCPUs (AMD EPYC).", "PBEsol+U DFPT permittivity and Born charges with their ground state (12 atoms, 96 k-points, 384-point k-mesh for the field's response in a reduced basis, 1,280-point k-mesh for the sum of the electric susceptibility, spin-polarised): 4.7 min on 16 vCPUs (AMD EPYC).", "phonopy, phonon spectrum and thermal properties from given force constants (12 atoms): 4 s on 4 vCPUs (AMD EPYC).", "phonopy, phonon density of states from given force constants (12 atoms): 2 s on 4 vCPUs (AMD EPYC).", "phonopy, phonon dispersion from given force constants (12 atoms): 1 s on 4 vCPUs (AMD EPYC).", "Together these used 30 vCPU-hours."]}}